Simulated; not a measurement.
{"formula": "MgAu3Ga", "space_group": "Pmmn", "property": "plasma frequency and Fermi velocity", "method": {"name": "r²SCAN", "program": "The DFT code and BoltzTraP2 26.3.1", "known_error": "In our tests on 28 metals, its plasma frequencies missed the measured ones by 13% in the median and were mostly too high, most of all in the magnets Fe and FeSn, at 1.7 and 2.6 times the measured."}, "notes": ["BoltzTraP2 interpolated the bands from 1309 irreducible k-points. The sums over the Fermi surface are at 300 K, without spin–orbit coupling. The plasma frequency is Drude's, unscreened. All electrons are taken to have one mean free path λ, which isn't calculated. Correlations that make electrons heavier are left out."], "structure": {"origin_choice": 2, "cell": {"a": 4.471, "b": 5.666, "c": 7.201}, "sites": [["Mg", "2a", 0.25, 0.25, 0.1408], ["Au", "2b", 0.25, 0.75, 0.0782], ["Au", "4e", 0.25, 0.0044, 0.7251], ["Ga", "2b", 0.25, 0.75, 0.4304]], "relaxed_in": "r²SCAN", "starting_structure": "a calculated one from the Alexandria database"}, "values": {"plasma_frequency_eV": 6.58, "rms_fermi_velocity_1e5_m_per_s": 9.68, "resistivity_times_mean_free_path_1e-16_ohm_m2": 11.5, "lowest_plasma_frequency_eV": 5.85, "highest_plasma_frequency_eV": 7.09, "resistivity_times_mean_free_path_along_best_axis_1e-16_ohm_m2": 10.1, "resistivity_times_mean_free_path_along_worst_axis_1e-16_ohm_m2": 13.6}, "ground_state": {"method": "r²SCAN", "program": "dft", "energy_above_hull_meV_per_atom": 66, "magnetic_order": "none"}, "notes_on_the_results": {"notes": ["The plasma frequency is 7.09 eV along c, 6.73 along a and 5.85 along b, with a root mean square of 6.58. On their own k-mesh, these sums have 0.32 states per eV and atom at the Fermi level.", "The resistivity times λ is 10.1 × 10⁻¹⁶ Ω m² along c, 11.3 along a and 13.6 along b, with a harmonic mean of 11.5."]}, "run_times": {"this_property": ["r²SCAN single point with band energies, 8 runs (10 atoms, 240 k-points): from 13 s (bands at 81 k-points) to 43 s (bands at 320 k-points) on 16 vCPUs, summing to 3.1 min.", "BoltzTraP2, band interpolation and Boltzmann transport, 4 runs (10 atoms, 8 bands): from 15 s (81 irreducible k-points) to 20 s (1,309 irreducible k-points) on 4 vCPUs (Intel Xeon), summing to 66 s.", "Together these used 54 vCPU-minutes."]}}